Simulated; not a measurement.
{"formula": "CrAlB4", "space_group": "Immm", "property": "magnetic ordering temperature, exchange couplings and magnons", "method": {"name": "r²SCAN linear response, with a classical Monte Carlo", "program": "The DFT code and UppASD 6.0.2"}, "notes": ["The spins are turned slightly, with all the electrons free to relax, and the energy is mapped on E = −Σ J e·e over pairs of unit vectors, so a positive J favours parallel spins.", "The model leaves out anisotropy, which can hold a collinear order against a small gain.", "The Curie–Weiss temperature is much rougher than an ordering temperature, and can have the wrong sign where couplings compete.", "A coupling's neighbours are the number of such pairs that an atom of its first site has, on average.", "The remaining notes are on the crystal's structure and ground state.", "r²SCAN puts the magnetic metals Cr, Fe and Co too low in energy beside many of their compounds, so one that has been made can seem unstable, most of all where that element is among its competing phases.", "r²SCAN can give a metal moments that are too large, or that the real one lacks, and can choose the wrong order."], "caution": "Some of these results are doubtful; see the notes after them.", "structure": {"cell": {"a": 2.99, "b": 5.128, "c": 6.331}, "sites": [["Cr", "2a", 0, 0, 0], ["Al", "2c", 0.5, 0.5, 0], ["B", "8l", 0, 0.3335, 0.2469]], "relaxed_in": "r²SCAN", "starting_structure": "a calculated one from the Alexandria database"}, "values": {"neel_temperature_K": null, "mean_field_temperature_K": null, "curie_weiss_temperature_K": -688, "model_keeps_the_order": false, "magnon_bandwidth_meV": null, "mean_spins_with_what_they_induce_μB": {"Cr": 2.08}, "chief_couplings": [{"pair": "Cr–Cr", "distance_Å": 2.99, "neighbours": 2, "spins": "parallel", "J_meV": 3.2}, {"pair": "Cr–Cr", "distance_Å": 4.34, "neighbours": 8, "spins": "opposed", "J_meV": -19.2}, {"pair": "Cr–Cr", "distance_Å": 5.13, "neighbours": 2, "spins": "parallel", "J_meV": 7.1}, {"pair": "Cr–Cr", "distance_Å": 5.98, "neighbours": 2, "spins": "parallel", "J_meV": -16.5}, {"pair": "Cr–Cr", "distance_Å": 6.33, "neighbours": 2, "spins": "parallel", "J_meV": 11.3}, {"pair": "Cr–Cr", "distance_Å": 7.0, "neighbours": 4, "spins": "parallel", "J_meV": -4.4}, {"pair": "Cr–Cr", "distance_Å": 8.97, "neighbours": 2, "spins": "parallel", "J_meV": 3.4}]}, "ground_state": {"method": "r²SCAN", "program": "dft", "energy_above_hull_meV_per_atom": 31, "magnetic_order": "antiferromagnetic"}, "notes_on_the_results": {"notes": ["With all its spins parallel, the crystal lies 62 meV per spin above this order in r²SCAN, which is far less than in the model. So its spins don't follow the model, and none of these values can be relied on.", "In this calculation it is a metal.", "All of one atom's couplings add up to: Cr +145 meV. In such a sum each counts as positive where it favours this order. The model fades them out between 12 and 24 Å, and each sum is of the faded ones, though the chief couplings are given whole. In the model, parallel spins lie 161 meV per spin above this order, with the structure held.", "Cooled in UppASD, the model ends in a spiral or canted state, 20 meV per spin below this order. That gain is 21.8% of the cooled state's energy. In that state the Cr–Cr pairs at 4.34 Å that are opposed in this order have a mean cosine of −0.62, and the Cr–Cr pairs at 5.98 Å that are parallel in this order have a mean cosine of −0.90.", "In a classical Monte Carlo (UppASD) the cooled state orders at 555 K, against 715 K in mean field. Since that state isn't the collinear order that was calculated, neither of its temperatures is given as a value. Couplings from small turns may not hold so far from the calculated order, so they suggest only that turning some spins would lower it.", "The response is on a k-mesh of 1,000 points, with a smearing of 0.1 eV.", "A metal's distant couplings converge slowly. In our test on 142 metals of up to 16 atoms, by the force theorem, a k-mesh 1.5 times as fine, with the couplings faded out by 36 Å, changed the mean-field temperature by a median 1%. It changed those stiffnesses and magnon speeds that we would give as values by a median 3%, and one in ten by over 14%, and it reversed the order's stability against small turns in 9 of the metals."]}, "run_times": {"this_property": ["r²SCAN single point (12 atoms, 144 k-points, spin-polarised, light settings): 4 s on 4 vCPUs (AMD EPYC).", "r²SCAN single point with exchange couplings (12 atoms, 1,000 k-points, spin-polarised): 10 min on 4 vCPUs (Intel Xeon).", "UppASD, classical Heisenberg Monte Carlo temperature scan with the model's ground state (2 spins and 1,174 couplings per cell, supercells of some thousands of spins): 7.5 min on 4 vCPUs (AMD EPYC).", "Together these used 72 vCPU-minutes."]}}